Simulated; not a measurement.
{"formula": "Er2Ti3Si4", "space_group": "P4_12_12", "property": "orbital make-up of the electronic states", "method": {"name": "r²SCAN, with Löwdin's projections of the states", "program": "our DFT code", "known_error": "In our tests on 61 crystals, our DFT code and VASP agreed within 0.05 eV on a centre and 1 point on a share nine times in ten, but another choice of orbitals often changes a share by 10 to 60% of itself, and typically moves a centre by 0.1 eV, or by 0.3 for an early metal's d and 0.7 for a metal's p."}, "notes": ["Our DFT code projects the states on free atoms' orbitals, made orthogonal by Löwdin's method, and our own script averages over energy, so counts and shares are approximate.", "A shell's centre is the mean energy of the middle 80% of its filled states, over all its element's atoms, and its marks are the means around their 10% and 90% points. Its count includes its share of the bonds, so a formally empty shell has one too.", "Energies are from the Fermi level, and states are counted down to −17 eV. A shell may have gaps between its marks, so its centre is a mean and needn't be a level. Weight in a distant band can pull a mark far out, and the centre too.", "Densities of states are of both spins, and are converged to about 5%, except beside narrow peaks and in dips. Those at the Fermi level are averaged over about 0.1 eV, so beside a steep edge they take in its tail.", "The rest of the states lies in shells that aren't named, such as most elements' outer s, or in no orbital, as between the atoms. Most metals' empty p shells aren't projected on, so their neighbours' counts and shares take in part of that weight.", "The d shell of Er is wide enough to take in part of the neighbours' states, so its weight in the filled states and at the Fermi level can be too high.", "The remaining notes are on the crystal's structure and ground state.", "Er is calculated as trivalent, with its 4f electrons held in the core, so their moment and levels are left out. Its PAW file is pslibrary's, regenerated with an added f projector that was set by agreement with VASP."], "caution": "The crystal's structure or ground state is in some doubt; see the notes after the results.", "structure": {"cell": {"a": 7.01, "c": 12.856}, "sites": [["Er", "8b", 0.0005, 0.3408, 0.0337], ["Ti", "4a", 0.672, 0.672, 0], ["Ti", "8b", -0.0077, 0.8478, 0.1243], ["Si", "8b", 0.0473, 0.7087, 0.9358], ["Si", "8b", 0.1311, 0.2044, 0.8171]], "relaxed_in": "r²SCAN", "starting_structure": "a measured one from the Crystallography Open Database"}, "values": {"filled_shells": {"Er 5d": {"electrons_per_atom": 2.4, "centre_eV": -2.49, "lower_mark_eV": -7.4, "upper_mark_eV": -0.4}, "Ti 3d": {"electrons_per_atom": 2.9, "centre_eV": -1.49, "lower_mark_eV": -4.6, "upper_mark_eV": -0.2}, "Si 3p": {"electrons_per_atom": 3.1, "centre_eV": -2.8, "lower_mark_eV": -5.6, "upper_mark_eV": -1.2}}, "states_at_the_fermi_level_per_eV_per_atom": 0.62, "mean_states_per_eV_per_atom_in_ranges_from_the_fermi_level": {"−1.5 to 0 eV": 0.6, "−0.3 to 0 eV": 0.67, "0 to 0.3 eV": 0.61, "0 to 1.5 eV": 0.51}, "shares_at_the_fermi_level_percent": {"Ti 3d": 64, "Er 5d": 22, "Si 3p": 8, "the rest": 7}, "states_at_the_fermi_level_per_eV_per_atom_of_its_element": {"Er 5d": 0.6, "Ti 3d": 1.19, "Si 3p": 0.1}}, "ground_state": {"method": "r²SCAN", "program": "our DFT code", "energy_above_hull_meV_per_atom": 0, "magnetic_order_without_4f_moments": "ferromagnetic"}, "notes_on_the_results": {"notes": ["Within 1.5 eV of the Fermi level the density of states, per eV and atom and averaged over about 0.1 eV, is highest (0.92) at −0.40 eV. It stays above half of that from −0.88 to +0.53 eV. Within 1.5 eV of the Fermi level it is lowest (0.33) at −1.25 eV.", "The remaining notes are on the crystal's structure and ground state.", "DFT often gives a metal weak moments, outside its 4f shells, that the real one lacks, so this one's may not be real. In the real crystal, ordered 4f spins can induce such weak moments, and set their order."]}, "run_times": {"this_property": ["Our DFT code, r²SCAN single point with density of states (36 atoms, 75 k-points, 500-point k-mesh for the density of states, spin-polarised): 10 min on 16 vCPUs (Intel Xeon)."]}}